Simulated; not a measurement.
{"formula": "CsLi3Pb4Cl12", "space_group": "Im-3", "property": "orbital make-up of the electronic states", "method": {"name": "r²SCAN+rVV10, with Löwdin's projections of the states", "program": "our DFT code", "known_error": "In our tests on 61 crystals, our DFT code and VASP agreed within 0.05 eV on a centre and 1 point on a share nine times in ten, but another choice of orbitals often changes a share by 10 to 60% of itself, and typically moves a centre by 0.1 eV, or by 0.3 for an early metal's d and 0.7 for a metal's p."}, "notes": ["Our DFT code projects the states on free atoms' orbitals, made orthogonal by Löwdin's method, and our own script averages over energy, so counts and shares are approximate.", "A shell's centre is the mean energy of the middle 80% of its filled states, over all its element's atoms, and its marks are the means around their 10% and 90% points. Its count includes its share of the bonds, so a formally empty shell has one too.", "Energies are from the valence-band top, and states are counted down to −17 eV. A shell may have gaps between its marks, so its centre is a mean and needn't be a level. Weight in a distant band can pull a mark far out, and the centre too.", "The shares of the highest filled and the lowest empty state are means over any states that are degenerate with them. Those within 0.3 eV can differ, since a flatter band nearby can outweigh that state.", "The rest of the states lies in shells that aren't named, such as most elements' outer s, or in no orbital, as between the atoms. Most metals' empty p shells aren't projected on, so their neighbours' counts and shares take in part of that weight.", "The empty d shell of Cs isn't projected on, so the other atoms' shares take in part of that weight.", "These states are calculated without spin–orbit coupling, which would split Cs 5p and Pb 6p.", "The remaining notes are on the crystal's structure and ground state.", "Without spin–orbit coupling, the gap in r²SCAN+rVV10 of a halide of Tl or Pb is typically about 10% too narrow.", "With spin–orbit coupling a gap in r²SCAN+rVV10 is usually too narrow, so it needn't be nearer the real one than the gap without."], "structure": {"cell": {"a": 10.432}, "sites": [["Cs", "2a", 0, 0, 0], ["Li", "6b", 0, 0.5, 0.5], ["Pb", "8c", 0.25, 0.25, 0.25], ["Cl", "24g", 0, 0.1637, 0.3246]], "relaxed_in": "r²SCAN+rVV10", "starting_structure": "a calculated one from the Alexandria database"}, "values": {"filled_shells": {"Cs 5p": {"electrons_per_atom": 6.0, "centre_eV": -7.49, "lower_mark_eV": -7.6, "upper_mark_eV": -7.4}, "Pb 6s": {"electrons_per_atom": 2.0, "centre_eV": -6.44, "lower_mark_eV": -8.5, "upper_mark_eV": -0.9}, "Pb 6p": {"electrons_per_atom": 1.3, "centre_eV": null, "lower_mark_eV": null, "upper_mark_eV": -2.6}, "Cl 3p": {"electrons_per_atom": 5.6, "centre_eV": -2.47, "lower_mark_eV": -3.8, "upper_mark_eV": -1.4}}, "shares_within_0.3_eV_of_the_valence_band_top_percent": {"Cl 3p": 72, "Pb 6s": 27, "Pb 6p": 1, "the rest": 1}, "shares_within_0.3_eV_of_the_conduction_band_bottom_percent": {"Pb 6p": 77, "Cl 3p": 8, "the rest": 15}, "shares_of_the_highest_filled_state_percent": {"Cl 3p": 72, "Pb 6s": 28}, "shares_of_the_lowest_empty_state_percent": {"Pb 6p": 80, "Cl 3p": 6, "the rest": 14}}, "ground_state": {"method": "r²SCAN+rVV10", "program": "our DFT code", "energy_above_hull_meV_per_atom": 89, "magnetic_order": "none"}, "notes_on_the_results": {"notes": ["Part of Pb 6p lies far down, among the s bands, which pull its lower mark down to −14.7 eV, and can pull its centre too, which comes out at −5.10 eV, so neither is given as a value.", "The highest energy at which Cs 5p holds most of the states is −7.42 eV, with no empty range between that and the next filled states."]}, "run_times": {"this_property": ["Our DFT code, r²SCAN+rVV10 single point with density of states (20 atoms, 4×4×4 k-mesh, 8×8×8 k-mesh for the density of states): 37 s on 16 vCPUs (Intel Xeon)."]}}